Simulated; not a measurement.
{"formula": "ZnBeS2", "space_group": "R3m", "property": "spin–orbit splittings at the band edges", "method": {"name": "r²SCAN with spin–orbit coupling", "program": "dft", "known_error": "In our tests on 11 semiconductors with no atom heavier than tellurium, r²SCAN's split-off energies were typically 5% under the measured ones (in Carrier and Wei, arXiv:cond-mat/0403409), while its gaps are usually too narrow, and its spin splittings have had only one test against measurement (Sakano et al., arXiv:1205.3005)."}, "notes": ["The bands, and so the gap, were made self-consistent with spin–orbit coupling, with no atom moved.", "Coordinates of k are in the reciprocal axes of the conventional cell.", "The remaining notes are on the crystal's structure and ground state.", "The gap in r²SCAN is typically 20 to 30% too narrow, by our tests."], "structure": {"cell": {"a": 3.629, "c": 17.867}, "sites": [["Zn", "3a", 0, 0, 0], ["Be", "3a", 0, 0, 0.4994], ["S", "3a", 0, 0, 0.1297], ["S", "3a", 0, 0, 0.6162]], "relaxed_in": "r²SCAN", "starting_structure": "a calculated one from the Materials Project"}, "values": {"r²SCAN_gap_without_the_coupling_eV": 3.3, "r²SCAN_gap_with_the_coupling_eV": 3.27, "valence_top_at": "Γ", "conduction_bottom_at": "zone-boundary point k = (0, 0.5, 1)", "valence_spin_splitting_meV": 0, "valence_spin_splitting_coefficient_α_eV_Å": "under 0.05", "conduction_spin_splitting_meV": 0, "conduction_spin_splitting_coefficient_α_eV_Å": "under 0.05"}, "ground_state": {"method": "r²SCAN", "program": "dft", "energy_above_hull_meV_per_atom": 51, "magnetic_order": "none"}, "notes_on_the_results": {"notes": ["Without the coupling, neither edge is a threefold level that lies clear of the other bands, so no split-off energy is given.", "Spins at the valence edge: the band's two branches lie within 1 meV of each other. Near Γ they have no splitting that is linear in k, or one with a coefficient under 0.05 eV Å. The fit gives about 0.014, which is too small to be resolved here.", "Spins at the conduction edge: the band's two branches lie within 1 meV of each other. Near the zone-boundary point k = (0, 0.5, 1) they have no splitting that is linear in k, or one with a coefficient under 0.05 eV Å. The fit gives about 0.026, which is too small to be resolved here."]}, "run_times": {"this_property": ["r²SCAN+SOC single point with band energies (4 atoms, 196 k-points, with a search for the band edges over many further k-points): 21 s on 4 vCPUs (AMD EPYC)."]}}